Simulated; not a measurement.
{"formula": "SrZn2F6", "space_group": "P-31m", "property": "relaxed structure and formation energy", "method": {"name": "r²SCAN", "program": "dft", "known_error": "On oxides and halides in our tests, it missed measured formation enthalpies by 0.07 eV per atom and volumes by 1% on average. Its competing phases and elements may have used one too. Put on one zero, their energies agreed within 0.13 meV per atom in nine of ten, but about one magnetic run in fifty ended in another state."}, "notes": ["A learned potential took the relaxation's first steps, and DFT finished it. No distortion of lower symmetry was looked for, except any that an order of spins or orbitals brings, so the crystal may be unstable against one.", "The hull is built from a list of measured and predicted phases of these elements, in the same method. Most of those were relaxed by a learned potential and then loosely by DFT, which in a few left the potential's cell as it was.", "The formation energy is relative to fcc Sr (ferromagnetic in r²SCAN, unlike the real metal; the moments lower that metal by about 8 meV per Sr atom), hcp Zn and F₂ molecules.", "Our list of phases has no other structure of this formula, so none was compared.", "The gap of a halide in r²SCAN is typically 25 to 35% too narrow, by our tests."], "values": {"formation_energy_eV_per_atom": -3.128, "energy_above_hull_meV_per_atom": 13, "cohesive_energy_eV_per_atom": 4.24, "band_gap_eV": 5.37, "gap_is_direct": false, "least_direct_gap_eV": 5.57, "density_g_per_cm3": 4.34, "volume_Å3_per_atom": 14.14, "magnetic_order": "none", "dimensions_of_bonding": 3, "is_polar": false, "nearest_neighbours_Å": {"Zn–F": 2.03, "Sr–F": 2.44}, "neighbours": {"Sr": "6 F at 2.44 Å [SrF₆ octahedron, angles 87 to 93°]", "Zn": "6 F at 2.03 Å [ZnF₆ octahedron, angles 82 to 94°]", "F": "2 Zn at 2.03 Å (98° apart) and 1 Sr at 2.44 Å"}, "shortest_distances_of_other_pairs_Å": {"Zn–Zn": 3.06}, "lowest_mixture_of_other_formulas": [{"formula": "ZnF2", "space_group": "P4_2/mnm", "share_of_atoms": 0.667, "formation_energy_eV_per_atom": -2.591, "structure_is_from": "the Materials Project"}, {"formula": "SrF2", "space_group": "Fm-3m", "share_of_atoms": 0.333, "formation_energy_eV_per_atom": -4.24, "structure_is_from": "the Materials Project"}], "energy_above_that_mixture_meV_per_atom": 13}, "structure": {"cell": {"a": 5.308, "c": 5.215}, "sites": [["Sr", "1a", 0, 0, 0], ["Zn", "2d", "1/3", "2/3", 0.5], ["F", "6k", 0.3648, 0, 0.2853]], "relaxed_in": "r²SCAN", "before_relaxation": {"source": "a calculated one from the Alexandria database", "space_group": "P-31m", "cell": {"a": 5.414, "c": 5.248}, "sites": [["Sr", "1a", 0, 0, 0], ["Zn", "2d", "1/3", "2/3", 0.5], ["F", "6k", 0.3634, 0, 0.284]]}}, "notes_on_the_results": {"notes": ["Through its 6 F, Sr shares corners with 12 Zn. Through its 6 F, Zn shares edges with 3 Zn, and corners with 6 Sr.", "The relaxed crystal is itself among the listed phases, one from Alexandria.", "No moments survive from a start with parallel spins.", "The band gap is indirect, from a point near k = (0.66, −0.33, 0.09) to Γ. The least direct gap lies at Γ. Here k is in the reciprocal axes of the conventional cell."]}, "run_times": {"relaxation_and_ground_state": ["The learned potential PET-MAD, first guess at the structure, which DFT may not use (9 atoms): 15 s on 4 vCPUs (AMD EPYC).", "r²SCAN single point, 2 runs (9 atoms): 5 s (81 k-points, spin-polarised) and 12 s (7×7×7 k-mesh) on 4 vCPUs (Intel Xeon).", "r²SCAN relaxation (9 atoms, 81 k-points, 4 steps): 15 s on 4 vCPUs (Intel Xeon Platinum 8488C).", "r²SCAN single point with band energies, 3 runs (9 atoms, 81 k-points): from 6 s (bands at 66 k-points) to 7 s (bands at 12 k-points) on 4 vCPUs, summing to 20 s.", "Together these used 4.5 vCPU-minutes."]}}